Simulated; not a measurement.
{"formula": "BaLaAu2", "space_group": "P4/mmm", "property": "Mössbauer parameters", "of": {"nucleus": "197Au"}, "method": {"name": "r²SCAN", "program": "dft", "known_error": "Those of linear gold(I) were 11 to 38% too small, and those of square-planar gold(III) up to 1.9 mm/s off, most of all where the measured one is near zero."}, "notes": ["Spin–orbit coupling is left out, which can move the gradients at and beside Au. In our tests it moved some heavy elements' by next to nothing, and Bi's in Bi₂Se₃ by over half.", "The line was fitted to shifts from −1.47 to +2.45 mm/s, so one outside that range may be further off."], "structure": {"cell": {"a": 3.875, "c": 7.827}, "sites": [["Ba", "1a", 0, 0, 0], ["La", "1b", 0, 0, 0.5], ["Au", "2h", 0.5, 0.5, 0.2936]], "relaxed_in": "r²SCAN", "starting_structure": "a calculated one from the Alexandria database"}, "values": {"sites": {"Au": {"isomer_shift_mm_per_s": null, "quadrupole_splitting_mm_per_s": -0.97, "Vzz_1e21_V_per_m2": -9.16, "asymmetry": 0, "Vzz_axis": "along c (towards a neighbouring Au)"}}}, "ground_state": {"method": "r²SCAN", "program": "dft", "energy_above_hull_meV_per_atom": 33, "magnetic_order": "none"}, "notes_on_the_results": {"notes": ["The parameters are for atoms at rest. Velocities are for the γ ray of 77.3 keV. The splitting has the sign of eQVzz, for the ground level's tabulated quadrupole moment Q of +547 mb (Stone, IAEA, INDC(NDS)-0833, 2021).", "At Au the isomer shift comes out as +6.93 mm/s.", "By Löwdin's projections in the DFT code, Au's d orbitals hold 9.63 electrons, and dxy + dx²−y² − (dxz + dyz)/2 − dz² is −0.01, with z along the axis of Vzz. These counts move charge from anions to cations, so they compare only between sites with like neighbours, and to about 0.03 electron. A positive imbalance makes Vzz more positive, but uneven p orbitals, which aren't counted, often outweigh it.", "The isomer shift is against a source in Pt, from the density at the nucleus by a straight line that is fitted to the measured shifts of 12 sites. It misses those by nearly a fifth of their range, so the shift isn't given as a value.", "The remaining notes are on the crystal's structure and ground state.", "Another structure of this formula, one from OQMD in space group Pmn2_1, lies 10 meV per atom below the crystal."]}, "run_times": {"this_property": ["r²SCAN single point with electric field gradients (4 atoms, 8,712 k-points): 2.7 min on 4 vCPUs (Intel Xeon).", "r²SCAN single point with electric field gradients on a coarser k-mesh as a check (4 atoms, 3,388 k-points): 64 s on 4 vCPUs (Intel Xeon).", "r²SCAN single point (4 atoms, 1,728 k-points): 46 s on 4 vCPUs (Intel Xeon).", "Together these used 18 vCPU-minutes."]}}